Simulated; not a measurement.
{"formula": "TiTaMo6", "space_group": "P4/mmm", "property": "orbital make-up of the electronic states", "method": {"name": "r²SCAN, with Löwdin's projections of the states", "program": "our DFT code", "known_error": "In our tests on 61 crystals, our DFT code and VASP agreed within 0.05 eV on a centre and 1 point on a share nine times in ten, but another choice of orbitals often changes a share by 10 to 60% of itself, and typically moves a centre by 0.1 eV, or by 0.3 for an early metal's d and 0.7 for a metal's p."}, "notes": ["Our DFT code projects the states on free atoms' orbitals, made orthogonal by Löwdin's method, and our own script averages over energy, so counts and shares are approximate.", "A shell's centre is the mean energy of the middle 80% of its filled states, over all its element's atoms, and its marks are the means around their 10% and 90% points. Its count includes its share of the bonds, so a formally empty shell has one too.", "Energies are from the Fermi level, and states are counted down to −17 eV. A shell may have gaps between its marks, so its centre is a mean and needn't be a level. Weight in a distant band can pull a mark far out, and the centre too.", "Densities of states are of both spins, and are converged to about 5%, except beside narrow peaks and in dips. Those at the Fermi level are averaged over about 0.1 eV, so beside a steep edge they take in its tail.", "The rest of the states lies in shells that aren't named, such as most elements' outer s, or in no orbital, as between the atoms. Most metals' empty p shells aren't projected on, so their neighbours' counts and shares take in part of that weight.", "These states are calculated without spin–orbit coupling, which would split Ta 5d."], "values": {"filled_shells": {"Ti 3d": {"electrons_per_atom": 2.8, "centre_eV": -1.59, "lower_mark_eV": -3.7, "upper_mark_eV": -0.4}, "Ta 5d": {"electrons_per_atom": 3.9, "centre_eV": -2.35, "lower_mark_eV": -4.2, "upper_mark_eV": -0.6}, "Mo 4d": {"electrons_per_atom": 5.2, "centre_eV": -2.35, "lower_mark_eV": -4.1, "upper_mark_eV": -0.7}}, "states_at_the_fermi_level_per_eV_per_atom": 0.56, "mean_states_per_eV_per_atom_in_ranges_from_the_fermi_level": {"−1.5 to 0 eV": 1.16, "−0.3 to 0 eV": 0.64, "0 to 0.3 eV": 0.52, "0 to 1.5 eV": 0.56}, "shares_at_the_fermi_level_percent": {"Mo 4d": 63, "Ti 3d": 12, "Ta 5d": 6, "the rest": 18}, "states_at_the_fermi_level_per_eV_per_atom_of_its_element": {"Ti 3d": 0.52, "Ta 5d": 0.29, "Mo 4d": 0.47}}, "structure": {"cell": {"a": 4.478, "c": 6.321}, "sites": [["Ti", "1a", 0, 0, 0], ["Ta", "1d", 0.5, 0.5, 0.5], ["Mo", "1b", 0, 0, 0.5], ["Mo", "1c", 0.5, 0.5, 0], ["Mo", "4i", 0, 0.5, 0.2487]], "relaxed_in": "r²SCAN", "starting_structure": "a calculated one from the Open Quantum Materials Database"}, "ground_state": {"method": "r²SCAN", "program": "our DFT code", "energy_above_hull_meV_per_atom": 37, "magnetic_order": "none"}, "notes_on_the_results": {"notes": ["Within 1.5 eV of the Fermi level the density of states, per eV and atom and averaged over about 0.1 eV, is highest (1.55) at −1.05 eV. It stays above half of that from −2.83 to −0.28 eV, which reaches beyond those 1.5 eV. Within 1.5 eV of the Fermi level it is lowest (0.38) at +0.95 eV."]}, "run_times": {"this_property": ["Our DFT code, r²SCAN single point with density of states (8 atoms, 384 k-points, 2,475-point k-mesh for the density of states): 15 s on 16 vCPUs (AMD EPYC)."]}}